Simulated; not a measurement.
{"formula": "Pd2Zn", "space_group": "Pnma", "property": "relaxed structure and formation energy", "method": {"name": "r²SCAN", "program": "dft", "known_error": "On alloys and other crystals with few anions or none in our tests, it missed measured formation enthalpies by 0.05 eV per atom and volumes by 1.5% on average. Its competing phases and elements may have used one too. Put on one zero, their energies agreed within 0.13 meV per atom in nine of ten, but about one magnetic run in fifty ended in another state."}, "notes": ["A learned potential took the relaxation's first steps, and DFT finished it. No distortion of lower symmetry was looked for, except any that an order of spins or orbitals brings, so the crystal may be unstable against one.", "The hull is built from a list of measured and predicted phases of these elements, in the same method. Most of those were relaxed by a learned potential and then loosely by DFT, which in a few left the potential's cell as it was.", "In our tests the cohesive energies of 22 transition metals missed by 0.4 eV per atom on average, and a compound carries its elements' errors in proportion.", "The states at the Fermi level are averaged over about 0.1 eV.", "A label such as Pd1 counts that element's sites, in the structure's order.", "The formation energy is relative to fcc Pd (ferromagnetic in r²SCAN, unlike the real metal; the moments lower it by about 10 meV per atom) and hcp Zn."], "values": {"formation_energy_eV_per_atom": -0.48, "energy_above_hull_meV_per_atom": 0, "cohesive_energy_eV_per_atom": 3.7, "band_gap_eV": 0.0, "states_at_fermi_level_per_eV_per_atom": 0.23, "unenhanced_sommerfeld_coefficient_mJ_per_K2_per_mol_of_atoms": 0.53, "density_g_per_cm3": 10.75, "volume_Å3_per_atom": 14.33, "magnetic_order": "none", "dimensions_of_bonding": 3, "is_polar": false, "nearest_neighbours_Å": {"Pd–Zn": 2.57}, "neighbours": {"Pd1": "5 Zn (2 at 2.58, 1 at 2.62 and 2 at 2.89 Å) and 8 Pd at 2.71 to 3.00 Å", "Pd2": "5 Zn (3 at 2.57, 1 at 2.61 and 1 at 2.76 Å) and 8 Pd at 2.77 to 3.00 Å", "Zn": "10 Pd at 2.57 to 2.89 Å"}, "shortest_distances_of_other_pairs_Å": {"Zn–Zn": 3.25}, "lowest_mixture_of_other_formulas": [{"formula": "Pd5Zn3", "space_group": "Pbam", "share_of_atoms": 0.8, "formation_energy_eV_per_atom": -0.512, "structure_is_by_analogy": true}, {"formula": "Pd5Zn", "space_group": "Cmmm", "share_of_atoms": 0.2, "formation_energy_eV_per_atom": -0.24, "structure_is_from": "OQMD"}], "energy_above_that_mixture_meV_per_atom": -22}, "structure": {"cell": {"a": 5.349, "b": 4.151, "c": 7.742}, "sites": [["Pd", "4c", 0.0403, 0.25, 0.2233], ["Pd", "4c", 0.1717, 0.25, 0.5692], ["Zn", "4c", 0.1849, 0.25, 0.9006]], "relaxed_in": "r²SCAN", "before_relaxation": {"source": "a calculated one from the Materials Project", "space_group": "Pnma", "cell": {"a": 5.358, "b": 4.166, "c": 7.75}, "sites": [["Pd", "4c", 0.0379, 0.25, 0.2237], ["Pd", "4c", 0.1733, 0.25, 0.5695], ["Zn", "4c", 0.1864, 0.25, 0.9009]]}}, "notes_on_the_results": {"notes": ["Learned potentials relaxed some other structures of this formula and put them higher, and DFT didn't calculate them, so one may still be lower. The nearest are in space groups I4/mmm and P4/mmm, and are estimated to lie about 15 and 50 meV per atom higher.", "The relaxed crystal is itself among the listed phases, one from the Materials Project, and the Materials Project or the COD lists a sample in its space group.", "No lower state came from starting with parallel spins.", "Its electrons could fill whole bands, but these overlap the next by at least 1.37 eV."]}, "run_times": {"relaxation_and_ground_state": ["r²SCAN single point, 5 runs (12 atoms): from 9 s (180 k-points, light settings) to 29 s (504 k-points) on 4 vCPUs (AMD EPYC), summing to 84 s.", "r²SCAN relaxation, 2 runs (12 atoms): 9 s (224 k-points, 5 steps) and 12 s (504 k-points, 4 steps) on 16 vCPUs (AMD EPYC).", "r²SCAN single point with band energies (12 atoms, 280 k-points, bands at 240 k-points): 11 s on 16 vCPUs (AMD EPYC).", "Together these used 14 vCPU-minutes."]}}